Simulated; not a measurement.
{"formula": "Y2OSe2", "space_group": "Ibam", "property": "orbital make-up of the electronic states", "method": {"name": "r²SCAN, with Löwdin's projections of the states", "program": "our DFT code", "known_error": "In our tests on 61 crystals, our DFT code and VASP agreed within 0.05 eV on a centre and 1 point on a share nine times in ten, but another choice of orbitals often changes a share by 10 to 60% of itself, and typically moves a centre by 0.1 eV, or by 0.3 for an early metal's d and 0.7 for a metal's p."}, "notes": ["Our DFT code projects the states on free atoms' orbitals, made orthogonal by Löwdin's method, and our own script averages over energy, so counts and shares are approximate.", "A shell's centre is the mean energy of the middle 80% of its filled states, over all its element's atoms, and its marks are the means around their 10% and 90% points. Its count includes its share of the bonds, so a formally empty shell has one too.", "What a shell has below the lowest energy that is counted, as in the 2s bands of N, O and F, is left out, so its count can be short.", "Energies are from the valence-band top, and states are counted down to −12 eV. A shell may have gaps between its marks, so its centre is a mean and needn't be a level. Weight in a distant band can pull a mark far out, and the centre too.", "The shares of the highest filled and the lowest empty state are means over any states that are degenerate with them. Those within 0.3 eV can differ, since a flatter band nearby can outweigh that state.", "The rest of the states lies in shells that aren't named, such as most elements' outer s, or in no orbital, as between the atoms. Most metals' empty p shells aren't projected on, so their neighbours' counts and shares take in part of that weight.", "The d shell of Y is wide enough to take in part of the neighbours' states, so its weight in the filled states can be too high.", "These states are calculated without spin–orbit coupling, which would split Se 4p."], "caution": "The crystal's structure or ground state is in some doubt; see the notes after the results.", "values": {"filled_shells": {"Y 4d": {"electrons_per_atom": 1.4, "centre_eV": -3.08, "lower_mark_eV": -4.6, "upper_mark_eV": -1.0}, "O 2p": {"electrons_per_atom": 4.9, "centre_eV": -3.93, "lower_mark_eV": -4.7, "upper_mark_eV": -2.1}, "Se 4p": {"electrons_per_atom": 4.7, "centre_eV": -2.16, "lower_mark_eV": -3.9, "upper_mark_eV": -0.9}}, "shares_within_0.3_eV_of_the_valence_band_top_percent": {"Se 4p": 86, "Y 4d": 6, "O 2p": 6, "the rest": 2}, "shares_within_0.3_eV_of_the_conduction_band_bottom_percent": {"Y 4d": 94, "Se 4p": 2, "the rest": 4}, "shares_of_the_highest_filled_state_percent": {"Se 4p": 90, "O 2p": 6, "Y 4d": 2, "the rest": 2}, "shares_of_the_lowest_empty_state_percent": {"Y 4d": 96, "the rest": 3}}, "structure": {"cell": {"a": 6.775, "b": 11.009, "c": 5.717}, "sites": [["Y", "8j", 0.205, 0.0991, 0], ["O", "4a", 0, 0, 0.25], ["Se", "8j", 0.1436, 0.3549, 0]], "relaxed_in": "r²SCAN", "starting_structure": "a calculated one from the Alexandria database"}, "ground_state": {"method": "r²SCAN", "program": "our DFT code", "energy_above_hull_meV_per_atom": 58, "magnetic_order": "none"}, "notes_on_the_results": {"notes": ["The remaining notes are on the crystal's structure and ground state.", "Another structure of this formula, one built by analogy with a form of Gd₂OSe₂, in space group Pnma, lies 44 meV per atom below the crystal.", "At its size, the gap in r²SCAN is typically 20 to 40% too narrow, by our tests, and can be under half the real one."]}, "run_times": {"this_property": ["Our DFT code, r²SCAN single point with density of states (10 atoms, 6×6×6 k-mesh, 11×11×11 k-mesh for the density of states): 24 s on 16 vCPUs (AMD EPYC)."]}}